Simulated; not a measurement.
{"formula": "NbAsO4", "space_group": "P2_1", "property": "relaxed structure and formation energy", "method": {"name": "r²SCAN", "program": "dft", "known_error": "On oxides and halides in our tests, it missed measured formation enthalpies by 0.07 eV per atom and volumes by 1% on average. Its competing phases and elements may have used any of our builds. Put on one zero, their energies agreed within 0.13 meV per atom in nine of ten, but about one magnetic run in fifty ended in another state."}, "notes": ["The hull is built from a list of measured and predicted phases of these elements, in the same method. Most of those were relaxed by a learned potential and then loosely by DFT, which in a few left the potential's cell as it was.", "In our tests the cohesive energies of 22 transition metals missed by 0.4 eV per atom on average, and a compound carries its elements' errors in proportion.", "A label such as O1 counts that element's sites, in the structure's order.", "The formation energy is relative to bcc Nb, black As (not its usual form) and O₂ molecules.", "In a wide-gap oxide of Ti, V, Nb, Ta, Mo or W, the gap in r²SCAN is typically 0 to 15% below the measured edge of absorption, by our tests."], "caution": "Some of these results are doubtful; see the notes after them.", "structure": {"cell": {"a": 5.621, "b": 5.362, "c": 6.977, "beta": 109}, "sites": [["Nb", "2a", 0.1522, 0, 0.1965], ["As", "2a", 0.2918, 0.8514, 0.6837], ["O", "2a", 0.0672, 0.7366, 0.0218], ["O", "2a", -0.0619, 0.1139, 0.3475], ["O", "2a", 0.3253, 0.8153, 0.4408], ["O", "2a", 0.5587, 0.6628, 0.8185]], "relaxed_in": "r²SCAN", "before_relaxation": {"source": "a calculated one from the Alexandria database", "space_group": "P2_1", "cell": {"a": 5.088, "b": 5.557, "c": 7.17, "beta": 109.68}, "sites": [["Nb", "2a", 0.1766, 0, 0.1921], ["As", "2a", 0.2563, 0.8645, 0.6558], ["O", "2a", 0.0491, 0.7472, 0.0095], ["O", "2a", 0.0589, 0.1991, 0.3818], ["O", "2a", 0.2932, 0.7798, 0.4235], ["O", "2a", 0.4738, 0.607, 0.8054]]}}, "values": {"formation_energy_eV_per_atom": -2.172, "energy_above_hull_meV_per_atom": 40, "cohesive_energy_eV_per_atom": 5.62, "band_gap_eV": 3.18, "gap_is_direct": false, "least_direct_gap_eV": 3.27, "density_g_per_cm3": 3.87, "volume_Å3_per_atom": 16.57, "magnetic_order": "none", "dimensions_of_bonding": 3, "is_polar": true, "nearest_neighbours_Å": {"As–O": 1.78, "Nb–O": 1.82}, "neighbours": {"Nb": "5 O at 1.82 to 2.06 Å [NbO₅ trigonal bipyramid]", "As": "3 O (2 at 1.78 and 1 at 1.80 Å) [AsO₃ trigonal pyramid]", "O1": "2 Nb at 1.82 and 2.06 Å (159° apart)", "O2": "1 As at 1.78 Å and 1 Nb at 1.94 Å (As–O–Nb 136°)", "O3": "1 As at 1.78 Å and 1 Nb at 1.94 Å (As–O–Nb 127°)", "O4": "1 As at 1.80 Å and 1 Nb at 1.88 Å (As–O–Nb 145°)"}, "shortest_distances_of_other_pairs_Å": {"Nb–Nb": 3.82}, "lowest_mixture_of_other_formulas": [{"formula": "Nb2O5", "space_group": "C2/c", "share_of_atoms": 0.583, "formation_energy_eV_per_atom": -2.889, "structure_is_from": "the Materials Project"}, {"formula": "As2O3", "space_group": "P2_1/c", "share_of_atoms": 0.417, "formation_energy_eV_per_atom": -1.265, "structure_is_from": "the Materials Project"}], "energy_above_that_mixture_meV_per_atom": 40}, "notes_on_the_results": {"notes": ["DFT reaches this structure both by itself and after a learned potential has taken the relaxation's first steps. No distortion of lower symmetry was looked for, except any that an order of spins or orbitals brings, so the crystal may be unstable against one.", "The crystal's relaxation moved far from the starting structure.", "Through its 5 O, Nb shares corners with 2 Nb (Nb–O–Nb 159°) and 3 As. Through its 3 O, As shares corners with 3 Nb.", "Another structure of this formula, one built by analogy with a form of BiNbO₄, in space group P-1, lies 21 meV per atom below the crystal. That structure has a formation energy of −2.193 eV per atom and 13.8 Å³ per atom, and is listed with 24 atoms in its primitive cell. On its own mesh of k-points, that structure's gap is 2.6 eV in r²SCAN.", "No moments survive from a start with parallel spins.", "The band gap is indirect, from the zone-boundary point k = (0.5, 0.5, −0.5) to the zone-boundary point k = (0.5, 0, 0). The least direct gap lies at the zone-boundary point k = (0.5, 0, 0). Here k is in the reciprocal axes of the conventional cell."]}, "run_times": {"relaxation_and_ground_state": ["The learned potential PET-MAD, first guess at the structure, which DFT may not use (12 atoms): 12 s on 4 vCPUs (Intel Xeon).", "r²SCAN single point, 3 runs (12 atoms): from 25 s to 27 s (both of those: 48 k-points, spin-polarised) on 4 vCPUs (Intel Xeon), summing to 78 s.", "r²SCAN relaxation, 3 runs (12 atoms): from 15 s (30 k-points, 2 steps) to 38 s (48 k-points, 8 steps) on 4 vCPUs (Intel Xeon), summing to 85 s.", "r²SCAN single point with band energies (12 atoms, 48 k-points, bands at 114 k-points): 5 s on 16 vCPUs (AMD EPYC).", "r²SCAN single point with band energies (12 atoms, 48 k-points, bands at 20 k-points): 18 s on 4 vCPUs (Intel Xeon).", "Together these used 14 vCPU-minutes."]}}